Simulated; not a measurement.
{"series": "Loss of a proton from M(III) with 2 × pyrazole, at a net charge of +3", "what_changes": "the element M", "about": "These values are gathered from the members' own records, and the series may have further members that aren't given here. A pair of members is compared in the methods that have both. The methods disagree on it if two put it in opposite orders, each by more than any stated margin, and it's otherwise too close to tell if one is within that margin. Signs are counted likewise. A percentage is null where the mean size is within the margin. Agreement between methods doesn't show that they're right.", "quantities": [{"quantity": "pKa, with 12 outer waters", "methods_and_checks": ["Single points in def2-TZVPD and SMD water, with any CCSD(T) in a local approximation (DLPNO) and near its basis limit, on B3LYP-D4's structures and vibrations of the lowest forms that a learned potential proposed, at 25 °C. Any CCSD(T) has ωB97M-V's outer waters. All methods share their arrangements, which scatter by about 6 kJ/mol a solute, so small differences between members may be chance. Against 183 pKa values of complexes and oxoacids that were measured, or follow from measured constants, ωB97M-V's values with 12 outer waters were 1.6 powers of ten off on average (26% of their mean size), with a mean error of −0.3. The other methods' average misses were: PBE0-D3(BJ) 2.2, r²SCAN-D4 2.6, CCSD(T) 2.1 (on 81). Between like-charged cases that differ only in the ion or the ligand, the 1548 changes were off by 55% of their measured mean size, and 90% of the 1221 of a power of ten or more had the right sign. Within one oxidation state, the 563 changes were off by 80% of their measured mean size, and 85% of the 362 of a power of ten or more had the right sign. The check of ωB97M-V, whose marks were 2 powers of ten, 50% and 85%, was missed. "], "members": [{"member": "Fe", "note": "[Fe(C₃H₄N₂)₂(H₂O)₄]³⁺ ⇌ [Fe(C₃H₄N₂)₂(OH)(H₂O)₃]²⁺ + H⁺.", "ωB97M-V": 0.8, "PBE0-D3(BJ)": 0.8, "r²SCAN-D4": -0.1}, {"member": "Ga", "note": "[Ga(C₃H₄N₂)₂(H₂O)₄]³⁺ ⇌ [Ga(C₃H₄N₂)₂(OH)(H₂O)₃]²⁺ + H⁺.", "ωB97M-V": 4.1, "PBE0-D3(BJ)": 2.7, "r²SCAN-D4": 2.1}, {"member": "Ru", "note": "[Ru(C₃H₄N₂)₂(H₂O)₄]³⁺ ⇌ [Ru(C₃H₄N₂)₂(OH)(H₂O)₃]²⁺ + H⁺.", "ωB97M-V": 0.5, "PBE0-D3(BJ)": -0.5, "r²SCAN-D4": -1.9}, {"member": "In", "note": "[In(C₃H₄N₂)₂(H₂O)₄]³⁺ ⇌ [In(C₃H₄N₂)₂(OH)(H₂O)₃]²⁺ + H⁺.", "ωB97M-V": 1.9, "PBE0-D3(BJ)": 0.2, "r²SCAN-D4": -0.2}], "agreement": {"margin": 0.5, "all methods": {"on_each_member's_sign": {"agree": 1, "disagree": 0, "too_close_to_tell": 3}, "on_each_pair's_order": {"agree": 4, "disagree": 1, "too_close_to_tell": 1}}, "PBE0-D3(BJ) against ωB97M-V": {"on_each_member's_sign": {"agree": 2, "disagree": 0, "too_close_to_tell": 2}, "on_each_pair's_order": {"agree": 4, "disagree": 1, "too_close_to_tell": 1}, "mean_difference": -1.02, "mean_absolute_difference_as_percent_of_the_mean_size": 56.2, "mean_absolute_difference_in_changes_between_members_as_percent_of_their_mean_size": 46.2}, "r²SCAN-D4 against ωB97M-V": {"on_each_member's_sign": {"agree": 1, "disagree": 0, "too_close_to_tell": 3}, "on_each_pair's_order": {"agree": 4, "disagree": 0, "too_close_to_tell": 2}, "mean_difference": -1.85, "mean_absolute_difference_as_percent_of_the_mean_size": 101.4, "mean_absolute_difference_in_changes_between_members_as_percent_of_their_mean_size": 38.7}}}, {"quantity": "pKa, with no outer waters", "methods_and_checks": ["Single points in def2-TZVPD and SMD water, with any CCSD(T) in a local approximation (DLPNO) and near its basis limit, on B3LYP-D4's structures and vibrations of the lowest forms that a learned potential proposed, at 25 °C. Each species' form was chosen by ωB97M-V, allowing for outer waters, and so needn't be its lowest without them, or in another method. Against 184 pKa values of complexes and oxoacids that were measured, or follow from measured constants, ωB97M-V's values with no outer waters were 3.7 powers of ten off on average (61% of their mean size), with a mean error of −1.6. The other methods' average misses were: PBE0-D3(BJ) 3.7, r²SCAN-D4 3.6, LC-ωPBE-D3(BJ) 3.8, CCSD(T) 4.3 (on 98). Between like-charged cases that differ only in the ion or the ligand, the 1583 changes were off by 91% of their measured mean size, and 87% of the 1256 of a power of ten or more had the right sign. Within one oxidation state, the 564 changes were off by 118% of their measured mean size, and 85% of the 363 of a power of ten or more had the right sign. The check of ωB97M-V, whose marks were 2 powers of ten, 50% and 85%, was missed. "], "members": [{"member": "Fe", "note": "[Fe(C₃H₄N₂)₂(H₂O)₄]³⁺ ⇌ [Fe(C₃H₄N₂)₂(OH)(H₂O)₃]²⁺ + H⁺.", "ωB97M-V": -7.2, "PBE0-D3(BJ)": -4.2, "r²SCAN-D4": -5.9, "LC-ωPBE-D3(BJ)": -4.8}, {"member": "Ga", "note": "[Ga(C₃H₄N₂)₂(H₂O)₄]³⁺ ⇌ [Ga(C₃H₄N₂)₂(OH)(H₂O)₃]²⁺ + H⁺.", "ωB97M-V": -3.6, "PBE0-D3(BJ)": -0.9, "r²SCAN-D4": -2.3, "LC-ωPBE-D3(BJ)": -0.5}, {"member": "Ru", "note": "[Ru(C₃H₄N₂)₂(H₂O)₄]³⁺ ⇌ [Ru(C₃H₄N₂)₂(OH)(H₂O)₃]²⁺ + H⁺.", "ωB97M-V": -6.7, "PBE0-D3(BJ)": -4.4, "r²SCAN-D4": -6.2, "LC-ωPBE-D3(BJ)": -4.0}, {"member": "In", "note": "[In(C₃H₄N₂)₂(H₂O)₄]³⁺ ⇌ [In(C₃H₄N₂)₂(OH)(H₂O)₃]²⁺ + H⁺.", "ωB97M-V": -1.2, "PBE0-D3(BJ)": 1.4, "r²SCAN-D4": -0.2, "LC-ωPBE-D3(BJ)": 2.0}], "agreement": {"margin": 0.5, "all methods": {"on_each_member's_sign": {"agree": 2, "disagree": 1, "too_close_to_tell": 1}, "on_each_pair's_order": {"agree": 5, "disagree": 0, "too_close_to_tell": 1}}, "PBE0-D3(BJ) against ωB97M-V": {"on_each_member's_sign": {"agree": 3, "disagree": 1}, "on_each_pair's_order": {"agree": 5, "disagree": 0, "too_close_to_tell": 1}, "mean_difference": 2.65, "mean_absolute_difference_as_percent_of_the_mean_size": 56.7, "mean_absolute_difference_in_changes_between_members_as_percent_of_their_mean_size": 10.4}, "r²SCAN-D4 against ωB97M-V": {"on_each_member's_sign": {"agree": 3, "disagree": 0, "too_close_to_tell": 1}, "on_each_pair's_order": {"agree": 5, "disagree": 0, "too_close_to_tell": 1}, "mean_difference": 1.02, "mean_absolute_difference_as_percent_of_the_mean_size": 21.9, "mean_absolute_difference_in_changes_between_members_as_percent_of_their_mean_size": 12.8}, "LC-ωPBE-D3(BJ) against ωB97M-V": {"on_each_member's_sign": {"agree": 2, "disagree": 1, "too_close_to_tell": 1}, "on_each_pair's_order": {"agree": 5, "disagree": 0, "too_close_to_tell": 1}, "mean_difference": 2.85, "mean_absolute_difference_as_percent_of_the_mean_size": 61.0, "mean_absolute_difference_in_changes_between_members_as_percent_of_their_mean_size": 13.3}}}]}